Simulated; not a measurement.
{"series": "A molecule breaks one of a surface atom's bonds (the etchant: Cl₂; the proton's relay: none; the surface: Si(111), with one F on each top Si atom; the site: 1; the atom's end groups at first: F; the kind of bond: one to the solid; the earlier steps' gas: F₂)", "what_changes": "the number of earlier steps on that atom", "about": "These values are gathered from the members' own records, and the series may have further members that aren't given here. A pair of members is compared in the methods that have both. The methods disagree on it if two put it in opposite orders, each by more than any stated margin, and it's otherwise too close to tell if one is within that margin. Signs are counted likewise. A percentage is null where the mean size is within the margin. Agreement between methods doesn't show that they're right.", "quantities": [{"quantity": "the reaction energy, in eV", "methods_and_checks": [{"for": ["1, (*Si)₂SiF₂, bond to *Si (a back bond)"], "about": "Plane-wave PAW DFT on slabs in VASP 6.6.1, with no zero-point terms. A learned potential proposed the structures, r²SCAN+rVV10 converged them, and any other method is a single point on those. Where 17 saddles from the same search were set against experiments, mostly for small molecules on silicon and metals, r²SCAN+rVV10's energy from the gas was off by 0.38 eV on average (70% of their mean size), and too low in 16. Against seven measured activation energies of eliminations from silanes, halodisilanes and germanes in the gas, r²SCAN+rVV10 with zero-point terms was off by 0.18 eV on average (8%), and missed our mark on the changes between like reactions (0.28 eV off, or about 100% of their mean size). On those molecules ωB97M-V (7%) and CCSD(T) (5%) met our marks. The highest step of one atom's removal didn't predict the measured activation energies of eight whole etches of Si and SiO₂, and missed our mark. Three of those, all by halogens or their atoms, had a stage for which no path to a stable product was found, and the other five were off by 0.8 eV on average (about 80%). These checks, and any counts of repeated searches, are from calculations in our DFT code, another code. The quickest 26 of 28 steps that were searched afresh in both codes had the same sort of outcome, though in one a search found only a part of the path. Their r²SCAN+rVV10 barriers and other energies differed by a mean 0.018 eV (under 2%), and by at most 0.05 eV but for two reaction energies (0.13 and 0.28 eV), whose searches probably found different products. The other 2 weren't compared. RPBE has no dispersion term, so can put a state that dispersion binds, as it does a large adsorbed molecule, far too high. The methods' agreement is therefore also counted without it. A value “on a cluster” is a hybrid's on the slab, corrected to the named method on a cluster that is cut from it, and so isn't independent of that hybrid's."}, {"for": ["2, (*Si)SiF₃, bond to *Si (a back bond)"], "about": "Plane-wave PAW DFT on slabs in VASP 6.6.1, with no zero-point terms. A learned potential proposed the structures, r²SCAN+rVV10 converged them, and any other method is a single point on those. Where 17 saddles from the same search were set against experiments, mostly for small molecules on silicon and metals, r²SCAN+rVV10's energy from the gas was off by 0.38 eV on average (70% of their mean size), and too low in 16. Against seven measured activation energies of eliminations from silanes, halodisilanes and germanes in the gas, r²SCAN+rVV10 with zero-point terms was off by 0.18 eV on average (8%), and missed our mark on the changes between like reactions (0.28 eV off, or about 100% of their mean size). On those molecules ωB97M-V (7%) and CCSD(T) (5%) met our marks. The highest step of one atom's removal didn't predict the measured activation energies of eight whole etches of Si and SiO₂, and missed our mark. Three of those, all by halogens or their atoms, had a stage for which no path to a stable product was found, and the other five were off by 0.8 eV on average (about 80%). These checks, and any counts of repeated searches, are from calculations in our DFT code, another code. The quickest 26 of 28 steps that were searched afresh in both codes had the same sort of outcome, though in one a search found only a part of the path. Their r²SCAN+rVV10 barriers and other energies differed by a mean 0.018 eV (under 2%), and by at most 0.05 eV but for two reaction energies (0.13 and 0.28 eV), whose searches probably found different products. The other 2 weren't compared. RPBE has no dispersion term, so can put a state that dispersion binds, as it does a large adsorbed molecule, far too high. The methods' agreement is therefore also counted without it."}], "members": [{"member": "1, (*Si)₂SiF₂, bond to *Si (a back bond)", "note": "Its own record lists a doubt. A search for the etchant's first reaction there has a record of its own. In the surface before the step F74 lies 1.7 Å under Si46, where it may not get directly from the gas. It's to the lowest product found, which is at another bond or site than the path. The path's own is -2.25 eV in r²SCAN+rVV10. The lowest product also has Si46–F74 parted, which its energy includes.", "r²SCAN+rVV10": -2.37, "HSE06-D3(BJ)": -2.13, "rev-vdW-DF2": -2.09, "RPBE": -1.23}, {"member": "2, (*Si)SiF₃, bond to *Si (a back bond)", "note": "Its own record lists a doubt. A search for the etchant's first reaction there has a record of its own. In the surface before the step F74 lies 2.4 Å under Si46, where it may not get directly from the gas. Earlier steps left its group in a pit, and the value includes the relief of any strain there.", "r²SCAN+rVV10": -3.43, "HSE06-D3(BJ)": -3.37, "rev-vdW-DF2": -3.22, "RPBE": -3.47}], "agreement": {"margin": 0.03, "all methods but RPBE": {"on_each_member's_sign": {"agree": 2, "disagree": 0}, "on_each_pair's_order": {"agree": 1, "disagree": 0}}, "all methods": {"on_each_member's_sign": {"agree": 2, "disagree": 0}, "on_each_pair's_order": {"agree": 1, "disagree": 0}}, "HSE06-D3(BJ) against r²SCAN+rVV10": {"on_each_member's_sign": {"agree": 2, "disagree": 0}, "on_each_pair's_order": {"agree": 1, "disagree": 0}, "mean_difference": 0.15, "mean_absolute_difference_as_percent_of_the_mean_size": 5.2, "mean_absolute_difference_in_changes_between_members_as_percent_of_their_mean_size": 17.0}, "rev-vdW-DF2 against r²SCAN+rVV10": {"on_each_member's_sign": {"agree": 2, "disagree": 0}, "on_each_pair's_order": {"agree": 1, "disagree": 0}, "mean_difference": 0.245, "mean_absolute_difference_as_percent_of_the_mean_size": 8.4, "mean_absolute_difference_in_changes_between_members_as_percent_of_their_mean_size": 6.6}, "RPBE against r²SCAN+rVV10": {"on_each_member's_sign": {"agree": 2, "disagree": 0}, "on_each_pair's_order": {"agree": 1, "disagree": 0}, "mean_difference": 0.55, "mean_absolute_difference_as_percent_of_the_mean_size": 20.3, "mean_absolute_difference_in_changes_between_members_as_percent_of_their_mean_size": 111.3}}}]}